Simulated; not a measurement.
{"material": "Ca₂N on CdTe(001)", "family": "metallic compounds on III–V and II–VI semiconductors", "design": {"semiconductor": "CdTe", "face": "(001)", "contact": "Ca2N"}, "name": "Ca₂N on CdTe(001)", "semiconductor": "CdTe", "semiconductor_face": "(001)", "contact": "Ca2N", "contact_structure": "relaxed from COD 2200084", "contact_space_group": "R-3m", "spin": "none, so any magnetic order is left out", "terminating_element": null, "segregated_element": null, "method": "Periodic cells of alternating semiconductor and contact, each with two interfaces and its own orientation of the contact, which takes the strain. The learned potential PET-MAD chose each cell's endings and arrangement. Our DFT code then relaxed all but the semiconductor's middle in r²SCAN (PAW, 480 eV). A barrier joins r²SCAN's Fermi level to the bulk's HSE06 band edges through the electrostatic potential in that middle, with spin–orbit coupling in the valence edge. It and the interface energy are means of the cell's two interfaces. The interface energy is against the bulk semiconductor and the strained contact, whose strain energy is the learned potential's, at the chemical potentials given, which are in the middle of any range that is left free, and against the pure element for any added atoms. That with no reservoir has each cell at the potentials that favour it least, of those that the two crystals allow. A relaxation has settled once its forces are under 0.12 eV/Å and the next step promises under 0.03 eV, or once they are under 0.35 eV/Å and two steps have gained under 0.03 eV.", "check_against_measurements": {"summary": "This method failed its comparison with measurements on such contacts. Against 47 published barriers of cleanly laid contacts on III–V crystals, nearly all pure metals and two on an antimony-covered face, it was 0.30 eV off (root mean square), and 0.19 eV too low on average. The difference between two contacts on one crystal was 0.22 eV off, which is worse than the 0.17 eV of predicting none, though the difference between two semiconductors under one metal did beat that. These compounds, the ordered alloys and interface energies are unchecked. So these values are this method's, and aren't known to be a real contact's.", "properties": {}}, "notes": ["every interface is clean and at 0 K; the search lets the outer 3 to 4 Å of each crystal mix, which for a reactive metal can take up most or all of the contact, as that may be only 11 Å thick", "the search is short and can miss the lowest arrangement, and the barriers have no image lowering or band bending", "the k-mesh is shifted to leave out the zone's centre, so states at a band's very edge aren't sampled; a negative barrier means that the Fermi level lies in the band, and its size is rough", "VASP supplied the band edges' small steps from the k-mesh to the true extrema, and the spin–orbit shift", "the comparison with measurements above has no II–VI crystal; in a separate one, electron barriers on ZnS, ZnTe and CdTe were nearly 0.4 eV too low"], "caution": "Some of these results are doubtful; see the notes after them.", "electron_barrier_eV": -0.1, "hole_barrier_eV": 1.34, "hse06_band_gap_eV": 1.24, "interface_energy_J_per_m2": -1.31, "interface_energy_with_no_reservoir_J_per_m2": -0.71, "values_are": "means over the cells", "cells_without_a_result": 0, "barrier_standard_error_eV": 0.14, "barrier_standard_error_is": "from the 0.14 eV by which such a contact's cells usually scatter", "chemical_potentials_against_the_elements_eV": {"Cd": -0.57, "Te": -0.57, "Ca": -0.67, "N": -1.35}, "cells": [{"contact_face": "(0001)", "contact_strains_percent": [5.5, 1.5], "area_angstrom2": 107.6, "formula": "Ca42Cd35N18Te42", "electron_barrier_eV": -0.1, "hole_barrier_eV": 1.34, "interface_energy_J_per_m2": -1.31, "rough_electron_barriers_at_the_semiconductors_upper_and_lower_faces_from_the_field_in_its_middle_eV": [0.04, -0.23], "depth_of_the_deepest_atom_whose_bonding_differs_from_the_bulks_angstrom": 4.9, "k_mesh": [4, 2, 1], "largest_force_eV_per_angstrom": 0.072, "relaxation_settled": true, "thickest_mixed_layer_angstrom": 2.3, "contact_atoms": 60, "contact_atoms_over_3.6_angstrom_from_the_semiconductors": 36, "structure_from_the_learned_potential": {"lattice_angstrom": [[4.639, 4.639, 0.0], [-13.917, 9.278, 0.0], [4.84, -0.805, 38.272]], "species": ["Te", "Cd", "Te", "Te", "Te", "Te", "Te", "Ca", "Ca", "Ca", "Ca", "Ca", "Cd", "Cd", "Cd", "Cd", "Te", "Te", "Te", "Te", "Te", "Cd", "Cd", "Cd", "Cd", "Cd", "Te", "Te", "Te", "Te", "Te", "Cd", "Cd", "Cd", "Cd", "Cd", "Te", "Te", "Te", "Te", "Te", "Cd", "Cd", "Cd", "Cd", "Cd", "Te", "Te", "Te", "Te", "Te", "Cd", "Cd", "Cd", "Cd", "Cd", "Te", "Te", "Te", "Te", "Te", "Cd", "Cd", "Cd", "Cd", "Cd", "Te", "Te", "Te", "Te", "Te", "Cd", "Cd", "Cd", "Cd", "Ca", "Cd", "Te", "Te", "Te", "Te", "Te", "Te", "Ca", "Ca", "Ca", "Ca", "Ca", "Ca", "Ca", "Ca", "Ca", "N", "N", "N", "N", "N", "N", "N", "N", "N", "Ca", "Ca", "Ca", "Ca", "Ca", "Ca", "Ca", "Ca", "Ca", "Ca", "Ca", "Ca", "Ca", "Ca", "Ca", "Ca", "Ca", "Ca", "N", "N", "N", "N", "N", "N", "N", "N", "N", "Ca", "Ca", "Ca", "Ca", "Ca", "Ca", "Ca", "Ca", "Ca"], "cartesian_positions_angstrom": [[-7.806, 12.054, -12.93], [-11.561, 10.322, -12.536], [-0.453, 4.73, -12.224], [-4.076, 8.807, -12.266], [3.495, 5.307, -12.219], [-8.44, 8.406, -12.145], [-4.484, 4.544, -12.069], [-2.104, 6.877, -10.856], [-6.241, 6.771, -10.932], [-6.046, 10.872, -10.999], [-2.3, 2.864, -10.55], [1.859, 3.359, -10.538], [-13.018, 9.304, -10.023], [-10.21, 9.461, -9.977], [-3.459, 9.397, -9.164], [-5.414, 4.439, -8.942], [-9.356, 11.71, -8.425], [0.165, 6.536, -8.329], [-0.038, 2.323, -8.299], [-9.423, 7.077, -8.194], [-4.517, 6.966, -8.103], [-7.157, 11.594, -6.517], [-2.075, 6.933, -6.456], [-7.024, 6.988, -6.485], [2.284, 2.331, -6.549], [-2.235, 2.315, -6.476], [-11.598, 9.278, -4.92], [-2.32, 9.278, -4.92], [-6.959, 9.278, -4.92], [2.32, 4.639, -4.92], [-2.32, 4.639, -4.92], [-4.639, 9.278, -3.28], [0.0, 4.639, -3.28], [-4.639, 4.639, -3.28], [-9.278, 9.278, -3.28], [0.0, 0.0, -3.28], [-9.278, 6.959, -1.64], [0.0, 6.959, -1.64], [-4.639, 6.959, -1.64], [-9.278, 11.598, -1.64], [0.0, 2.32, -1.64], [-2.32, 6.959, 0.0], [2.32, 2.32, 0.0], [-2.32, 2.32, 0.0], [-6.959, 6.959, 0.0], [-6.959, 11.598, 0.0], [-2.32, 9.278, 1.64], [2.32, 4.639, 1.64], [-2.32, 4.639, 1.64], [-6.959, 9.278, 1.64], [-11.598, 9.278, 1.64], [0.0, 4.639, 3.28], [-9.278, 9.278, 3.28], [0.0, 0.0, 3.28], [-4.639, 4.639, 3.28], [-4.639, 9.278, 3.28], [0.0, 6.959, 4.92], [-9.278, 11.598, 4.92], [0.0, 2.32, 4.92], [-4.639, 6.959, 4.92], [-9.278, 6.959, 4.92], [2.348, 2.4, 6.556], [-6.965, 7.015, 6.56], [-6.96, 11.608, 6.561], [-2.316, 2.159, 6.553], [-2.317, 7.017, 6.512], [-2.113, 4.626, 8.002], [-11.82, 9.355, 8.12], [-7.303, 9.279, 8.156], [-6.842, 4.622, 8.217], [2.359, 4.636, 8.436], [-4.318, 4.58, 9.613], [-0.049, 4.822, 9.927], [-9.752, 9.344, 9.997], [-0.033, 0.635, 10.108], [-6.101, 8.833, 10.843], [-2.568, 8.602, 10.962], [-0.175, 7.131, 11.599], [-0.942, 2.906, 11.792], [-4.287, 6.502, 11.754], [-8.429, 6.318, 11.919], [-12.038, 9.434, 12.083], [-8.296, 10.406, 12.134], [-3.089, 3.383, 14.132], [0.498, 4.409, 14.188], [-0.355, 0.866, 14.237], [-2.136, 6.959, 14.24], [-10.706, 11.035, 14.354], [-5.813, 5.939, 14.4], [-7.203, 12.109, 14.455], [-8.3, 8.455, 14.533], [-4.693, 9.554, 14.562], [2.075, 5.993, 15.428], [-1.541, 4.95, 15.453], [1.063, 2.417, 15.573], [-5.186, 3.89, 15.504], [-9.247, 12.691, 15.647], [-4.149, 7.468, 15.642], [-10.279, 9.046, 15.766], [-6.682, 10.044, 15.805], [-7.746, 6.421, 15.825], [0.023, 6.479, 16.614], [-1.033, 2.9, 16.646], [2.588, 3.966, 16.654], [-3.598, 5.388, 16.677], [-12.368, 9.628, 16.798], [-2.543, 8.958, 16.833], [-8.752, 10.631, 16.896], [-6.172, 7.958, 16.923], [-9.806, 6.982, 16.966], [-0.781, 0.777, 21.088], [-11.11, 11.102, 21.038], [-3.338, 3.327, 21.026], [0.26, 4.348, 21.079], [-5.927, 5.843, 20.735], [-2.315, 6.886, 20.905], [-8.615, 8.56, 20.784], [-4.929, 9.578, 20.707], [-7.525, 12.156, 20.931], [1.79, 5.918, 22.3], [0.758, 2.316, 22.294], [-5.424, 3.841, 22.115], [-1.821, 4.882, 22.27], [-8.027, 6.435, 21.733], [-4.376, 7.436, 21.943], [-10.581, 9.041, 22.138], [-6.989, 10.086, 21.952], [-9.55, 12.626, 22.179], [-12.558, 9.52, 23.483], [-8.947, 10.562, 23.399], [-1.316, 2.88, 23.526], [2.353, 3.861, 23.521], [-3.974, 5.488, 23.388], [-0.289, 6.471, 23.418], [-6.438, 7.995, 22.974], [-2.891, 9.047, 23.181], [-9.999, 6.955, 23.299]]}, "structure_relaxed_in_r2scan": {"lattice_angstrom": [[4.639, 4.639, 0.0], [-13.917, 9.278, 0.0], [4.573, -0.365, 38.29]], "species": ["Te", "Cd", "Te", "Te", "Te", "Te", "Te", "Ca", "Ca", "Ca", "Ca", "Ca", "Cd", "Cd", "Cd", "Cd", "Te", "Te", "Te", "Te", "Te", "Cd", "Cd", "Cd", "Cd", "Cd", "Te", "Te", "Te", "Te", "Te", "Cd", "Cd", "Cd", "Cd", "Cd", "Te", "Te", "Te", "Te", "Te", "Cd", "Cd", "Cd", "Cd", "Cd", "Te", "Te", "Te", "Te", "Te", "Cd", "Cd", "Cd", "Cd", "Cd", "Te", "Te", "Te", "Te", "Te", "Cd", "Cd", "Cd", "Cd", "Cd", "Te", "Te", "Te", "Te", "Te", "Cd", "Cd", "Cd", "Cd", "Ca", "Cd", "Te", "Te", "Te", "Te", "Te", "Te", "Ca", "Ca", "Ca", "Ca", "Ca", "Ca", "Ca", "Ca", "Ca", "N", "N", "N", "N", "N", "N", "N", "N", "N", "Ca", "Ca", "Ca", "Ca", "Ca", "Ca", "Ca", "Ca", "Ca", "Ca", "Ca", "Ca", "Ca", "Ca", "Ca", "Ca", "Ca", "Ca", "N", "N", "N", "N", "N", "N", "N", "N", "N", "Ca", "Ca", "Ca", "Ca", "Ca", "Ca", "Ca", "Ca", "Ca"], "cartesian_positions_angstrom": [[-7.678, 11.777, -12.775], [-11.402, 10.169, -12.491], [-0.357, 4.801, -12.387], [-3.9, 8.456, -12.41], [3.683, 5.178, -12.345], [-8.287, 8.126, -12.09], [-4.347, 4.339, -12.328], [-1.658, 7.053, -10.71], [-6.002, 6.466, -11.016], [-5.656, 10.587, -11.01], [-2.073, 2.864, -10.778], [1.905, 3.529, -10.475], [-12.93, 9.202, -10.086], [-10.1, 9.37, -9.951], [-3.092, 9.37, -8.953], [-5.118, 4.028, -7.934], [-9.328, 11.668, -8.405], [0.77, 6.033, -8.825], [0.063, 2.143, -8.326], [-9.454, 7.09, -8.146], [-4.587, 6.858, -8.24], [-7.135, 11.598, -6.538], [-2.098, 6.91, -6.61], [-7.007, 6.98, -6.547], [2.309, 2.34, -6.602], [-2.276, 2.29, -6.616], [-11.598, 9.278, -4.92], [-2.32, 9.278, -4.92], [-6.959, 9.278, -4.92], [2.32, 4.639, -4.92], [-2.32, 4.639, -4.92], [-4.639, 9.278, -3.28], [0.0, 4.639, -3.28], [-4.639, 4.639, -3.28], [-9.278, 9.278, -3.28], [0.0, 0.0, -3.28], [-9.278, 6.959, -1.64], [0.0, 6.959, -1.64], [-4.639, 6.959, -1.64], [-9.278, 11.598, -1.64], [0.0, 2.32, -1.64], [-2.32, 6.959, 0.0], [2.32, 2.32, 0.0], [-2.32, 2.32, 0.0], [-6.959, 6.959, 0.0], [-6.959, 11.598, 0.0], [-2.32, 9.278, 1.64], [2.32, 4.639, 1.64], [-2.32, 4.639, 1.64], [-6.959, 9.278, 1.64], [-11.598, 9.278, 1.64], [0.0, 4.639, 3.28], [-9.278, 9.278, 3.28], [0.0, 0.0, 3.28], [-4.639, 4.639, 3.28], [-4.639, 9.278, 3.28], [0.0, 6.959, 4.92], [-9.278, 11.598, 4.92], [0.0, 2.32, 4.92], [-4.639, 6.959, 4.92], [-9.278, 6.959, 4.92], [2.351, 2.378, 6.581], [-6.96, 7.006, 6.58], [-6.958, 11.603, 6.571], [-2.318, 2.174, 6.577], [-2.317, 7.023, 6.531], [-2.136, 4.636, 8.023], [-11.848, 9.332, 8.137], [-7.361, 9.278, 8.134], [-6.894, 4.63, 8.229], [2.336, 4.641, 8.443], [-4.37, 4.649, 9.612], [-0.078, 4.86, 9.964], [-9.796, 9.286, 10.049], [-0.075, 0.651, 10.142], [-6.098, 8.892, 10.815], [-2.568, 8.666, 11.042], [-0.177, 7.192, 11.602], [-0.945, 2.928, 11.802], [-4.314, 6.556, 11.774], [-8.514, 6.382, 11.856], [-12.042, 9.442, 12.067], [-8.303, 10.418, 12.116], [-3.067, 3.351, 14.212], [0.522, 4.368, 14.262], [-0.343, 0.837, 14.278], [-2.096, 6.933, 14.31], [-10.693, 11.02, 14.375], [-5.744, 5.917, 14.458], [-7.173, 12.094, 14.449], [-8.252, 8.448, 14.514], [-4.638, 9.531, 14.548], [2.104, 5.958, 15.454], [-1.515, 4.918, 15.499], [1.093, 2.375, 15.586], [-5.152, 3.862, 15.548], [-9.212, 12.658, 15.644], [-4.109, 7.446, 15.66], [-10.244, 9.016, 15.74], [-6.643, 10.016, 15.759], [-7.709, 6.399, 15.789], [0.056, 6.453, 16.687], [-0.994, 2.866, 16.706], [2.631, 3.927, 16.704], [-3.563, 5.376, 16.76], [-12.326, 9.59, 16.824], [-2.529, 8.952, 16.871], [-8.718, 10.595, 16.883], [-6.15, 7.956, 16.926], [-9.773, 6.957, 16.945], [-0.782, 0.755, 20.964], [-11.084, 11.084, 20.918], [-3.351, 3.324, 20.959], [0.239, 4.333, 20.978], [-5.908, 5.883, 20.801], [-2.31, 6.933, 20.91], [-8.524, 8.518, 20.787], [-4.873, 9.555, 20.773], [-7.465, 12.129, 20.856], [1.792, 5.894, 22.172], [0.769, 2.288, 22.159], [-5.422, 3.86, 22.091], [-1.823, 4.875, 22.183], [-7.989, 6.435, 21.847], [-4.359, 7.466, 22.008], [-10.55, 9.023, 22.036], [-6.948, 10.064, 21.951], [-9.523, 12.605, 22.075], [-12.567, 9.522, 23.355], [-8.944, 10.569, 23.288], [-1.308, 2.817, 23.449], [2.334, 3.85, 23.404], [-3.907, 5.455, 23.354], [-0.242, 6.42, 23.37], [-6.401, 8.018, 23.115], [-2.848, 9.09, 23.277], [-9.986, 6.997, 23.29]]}}], "notes_on_the_results": {"notes": ["in cell 1 the two interfaces together are rich in the semiconductor's anions, as the search could choose among a face's endings and add atoms; a real contact with fewer to draw on could have another barrier", "at electron barriers under 0.12 eV the Fermi level is inside r²SCAN's own conduction band, whose electrons may hold the barrier up", "in its cell the two crystals have mixed, so the interface isn't abrupt: the barrier there is that of the mixed layer found, and not of the contact's own crystal and face, and the interface energy includes the heat of that reaction, as far as this thin cell and short search let it go", "the search could add or remove atoms at the chemical potentials given, as if from a reservoir, and the interface energy includes what that gained; had the two crystals been their only source, with pure elements left over, the same cells would give −0.71 J/m², or less if those elements reacted in turn", "the calculated gap is 0.2 to 0.4 eV narrower than the measured one"]}, "run_times": ["structure search with the learned potential PET-MAD, 2 runs (85 to 137 atoms): 516 to 781 s each on 16 vCPUs (AMD EPYC).", "r²SCAN relaxation in our DFT code (137 atoms): 965 s on 16 vCPUs (AMD EPYC).", "r²SCAN single point in our DFT code (137 atoms): 823 s on 16 vCPUs (AMD EPYC)."]}